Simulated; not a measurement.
{"formula": "Ca3Fe4Mo6O24", "space_group": "P-1", "property": "magnetic ordering temperature, exchange couplings and magnons", "method": {"name": "r²SCAN linear response, with a classical Monte Carlo", "program": "The DFT code and UppASD 6.0.2"}, "notes": ["These values belong to the calculated collinear order, which may well not be the real one, and another order would have others.", "The spins are turned slightly, with all the electrons free to relax, and the energy is mapped on E = −Σ J e·e over pairs of unit vectors, so a positive J favours parallel spins.", "In a ferrimagnet the Curie–Weiss temperature describes only the susceptibility far above the transition, and says little about the transition itself.", "The response leaves out the U with which the crystal was relaxed.", "The Curie–Weiss temperature is much rougher than an ordering temperature, and can have the wrong sign where couplings compete.", "A coupling's neighbours are the number of such pairs that an atom of its first site has, on average.", "An element's sites are numbered as they come in the structure.", "The remaining notes are on the crystal's structure and ground state.", "The gap in r²SCAN+U may be too narrow, but a U on Mo or W can also open a gap in a crystal that is really a metal.", "r²SCAN+U can choose the wrong magnetic order, or give one to a crystal that really has none."], "caution": "Some of these results are doubtful; see the notes after them.", "values": {"curie_temperature_K": 103, "mean_field_temperature_K": 248, "curie_weiss_temperature_K": 7.8, "model_keeps_the_order": true, "magnon_bandwidth_meV": 209, "spin_wave_stiffness_meV_Å2": 67, "exchange_stiffness_pJ_per_m": 0.69, "mean_spins_with_what_they_induce_μB": {"Fe1": 3.91, "Fe2": 3.85, "Mo2": 0.75}, "chief_couplings": [{"pair": "Fe2–Fe2", "distance_Å": 3.1, "neighbours": 1, "spins": "parallel", "J_meV": 6.1}, {"pair": "Fe2–Fe2", "distance_Å": 5.68, "neighbours": 1, "spins": "parallel", "J_meV": 2.1}, {"pair": "Fe1–Fe1", "distance_Å": 3.27, "neighbours": 1, "spins": "parallel", "J_meV": 2.5}, {"pair": "Fe1–Fe1", "distance_Å": 5.31, "neighbours": 1, "spins": "parallel", "J_meV": 3.3}, {"pair": "Fe2–Mo2", "distance_Å": 3.41, "neighbours": 1, "spins": "opposed", "J_meV": -22.3}, {"pair": "Fe2–Mo2", "distance_Å": 3.45, "neighbours": 1, "spins": "opposed", "J_meV": -11.9}, {"pair": "Fe1–Mo2", "distance_Å": 3.51, "neighbours": 1, "spins": "opposed", "J_meV": -25.7}, {"pair": "Fe1–Mo2", "distance_Å": 3.75, "neighbours": 1, "spins": "opposed", "J_meV": -16.2}, {"pair": "Fe1–Fe2", "distance_Å": 4.74, "neighbours": 1, "spins": "parallel", "J_meV": 2.6}]}, "structure": {"cell": {"a": 7.122, "b": 8.558, "c": 10.458, "alpha": 105.37, "beta": 105.18, "gamma": 106.98}, "sites": [["Ca", "1a", 0, 0, 0], ["Ca", "2i", 0.3322, 0.82, 0.3056], ["Fe", "2i", 0.0268, 0.6989, 0.5067], ["Fe", "2i", 0.3896, 0.4641, 0.1048], ["Mo", "2i", 0.1077, 0.594, 0.8264], ["Mo", "2i", 0.1733, 0.1549, 0.7619], ["Mo", "2i", 0.3739, 0.236, 0.363], ["O", "2i", -0.0029, 0.2552, 0.6717], ["O", "2i", 0.0875, 0.5762, 0.6473], ["O", "2i", 0.1383, 0.5231, 0.1643], ["O", "2i", 0.1585, 0.813, 0.919], ["O", "2i", 0.1364, 0.9489, 0.6442], ["O", "2i", 0.2149, 0.2196, 0.9536], ["O", "2i", 0.1769, 0.0208, 0.2416], ["O", "2i", 0.2707, 0.3497, 0.4711], ["O", "2i", 0.3178, 0.5467, 0.9204], ["O", "2i", 0.4245, 0.8168, 0.535], ["O", "2i", 0.4471, 0.3454, 0.2549], ["O", "2i", 0.4451, 0.2823, 0.7729]], "relaxed_in": "r²SCAN+U (U = 2.5 eV on Fe and 2.7 eV on Mo)", "starting_structure": "a calculated one from the Materials Project"}, "ground_state": {"method": "r²SCAN+U", "program": "dft", "energy_above_hull_meV_per_atom": 121, "magnetic_order": "ferrimagnetic", "kind_of_order_is_decided_in_this_method": false}, "notes_on_the_results": {"notes": ["In this calculation it is an insulator, with a gap of 0.36 eV. That is judged on a k-mesh, between whose points so narrow a gap may close.", "All of one atom's couplings add up to: Fe1 +58.1, Fe2 +52.9, Mo2 +77.9 meV. In such a sum each counts as positive where it favours this order. The model fades them out between 7 and 14 Å, and each sum is of the faded ones, though the chief couplings are given whole. In the model, parallel spins lie 51 meV per spin above this order, with the structure held.", "In the model this order is stable against every small turn, so no spiral, canting or other order lies lower.", "The magnons are from linear spin-wave theory without anisotropy. Their stiffness is the geometric mean of three principal values that run from 24 to 210 meV Å².", "The response is on a k-mesh of 60 points, with a smearing of 0.05 eV.", "Moments on 4d and 5d elements, here Mo, often shrink when they're turned far, which this model leaves out.", "With the same couplings, quantum spins that all had one S would have mean-field and Curie–Weiss temperatures (S + 1)/S times as large as these classical ones. But the model's moments differ in size, and if the real spins do too, no such factor holds.", "For Cr, Mn, Fe and Ni, r²SCAN's couplings are usually too strong (judging by Alaei et al., arXiv:2504.15764). Classical spins order too low, which partly hides that in the temperature.", "The remaining notes are on the crystal's structure and ground state.", "The crystal's relaxation moved far from the starting structure.", "Started from a learned potential's guess instead, DFT relaxes the crystal into another form, with space group P-1 and 14.98 Å³ per atom, which is 3 meV per atom lower.", "The magnetic order is undecided, since the lowest states are too close to rank with confidence.", "The gap depends on the order: in r²SCAN+U and on the same k-points, another state, with opposed spins and no net moment, has a gap that is 0.06 eV wider."]}, "run_times": {"this_property": ["r²SCAN single point (37 atoms, 36 k-points, spin-polarised, light settings): 44 s on 16 vCPUs (AMD EPYC).", "r²SCAN single point with exchange couplings (37 atoms, 60 k-points, spin-polarised): 6.1 min on 16 vCPUs (Intel Xeon).", "UppASD, classical Heisenberg Monte Carlo temperature scan with the model's ground state and spin waves (6 spins and 368 couplings per cell, supercells of some thousands of spins): 2.8 min on 2 vCPUs (AMD EPYC).", "Together these used 1.9 vCPU-hours."]}}